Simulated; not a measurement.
{"formula": "TlMgBr3", "space_group": "Pnma", "property": "orbital make-up of the electronic states", "method": {"name": "r²SCAN+rVV10, with Löwdin's projections of the states", "program": "our DFT code", "known_error": "In our tests on 61 crystals, our DFT code and VASP agreed within 0.05 eV on a centre and 1 point on a share nine times in ten, but another choice of orbitals often changes a share by 10 to 60% of itself, and typically moves a centre by 0.1 eV, or by 0.3 for an early metal's d and 0.7 for a metal's p."}, "notes": ["Our DFT code projects the states on free atoms' orbitals, made orthogonal by Löwdin's method, and our own script averages over energy, so counts and shares are approximate.", "A shell's centre is the mean energy of the middle 80% of its filled states, over all its element's atoms, and its marks are the means around their 10% and 90% points. Its count includes its share of the bonds, so a formally empty shell has one too.", "Energies are from the valence-band top, and states are counted down to −17 eV. A shell may have gaps between its marks, so its centre is a mean and needn't be a level. Weight in a distant band can pull a mark far out, and the centre too.", "The shares of the highest filled and the lowest empty state are means over any states that are degenerate with them. Those within 0.3 eV can differ, since a flatter band nearby can outweigh that state.", "The rest of the states lies in shells that aren't named, such as most elements' outer s, or in no orbital, as between the atoms. Most metals' empty p shells aren't projected on, so their neighbours' counts and shares take in part of that weight.", "These states are calculated without spin–orbit coupling, which would split Br 4p and Tl 6p.", "The remaining notes are on the crystal's structure and ground state.", "Without spin–orbit coupling, the gap in r²SCAN+rVV10 of a halide of Tl or Pb is typically about 10% too narrow.", "With spin–orbit coupling a gap in r²SCAN+rVV10 is usually too narrow, so it needn't be nearer the real one than the gap without."], "values": {"filled_shells": {"Tl 6s": {"electrons_per_atom": 1.9, "centre_eV": -3.59, "lower_mark_eV": -5.1, "upper_mark_eV": -0.7}, "Tl 6p": {"electrons_per_atom": 0.8, "centre_eV": null, "lower_mark_eV": null, "upper_mark_eV": -1.4}, "Br 4p": {"electrons_per_atom": 5.6, "centre_eV": -2.12, "lower_mark_eV": -3.9, "upper_mark_eV": -0.9}}, "shares_within_0.3_eV_of_the_valence_band_top_percent": {"Br 4p": 70, "Tl 6s": 27, "Tl 6p": 1, "the rest": 1}, "shares_within_0.3_eV_of_the_conduction_band_bottom_percent": {"Tl 6p": 79, "Br 4p": 9, "Tl 6s": 1, "the rest": 11}, "shares_of_the_highest_filled_state_percent": {"Br 4p": 71, "Tl 6s": 26, "Tl 6p": 1, "the rest": 1}, "shares_of_the_lowest_empty_state_percent": {"Tl 6p": 81, "Br 4p": 8, "the rest": 11}}, "structure": {"cell": {"a": 9.335, "b": 3.959, "c": 15.214}, "sites": [["Tl", "4c", 0.0576, 0.25, 0.1754], ["Mg", "4c", 0.3381, 0.25, 0.9445], ["Br", "4c", 0.2217, 0.25, 0.7901], ["Br", "4c", 0.328, 0.25, 0.5034], ["Br", "4c", 0.4756, 0.25, 0.1018]], "relaxed_in": "r²SCAN+rVV10", "starting_structure": "a calculated one from the Alexandria database"}, "ground_state": {"method": "r²SCAN+rVV10", "program": "our DFT code", "energy_above_hull_meV_per_atom": 0, "magnetic_order": "none"}, "notes_on_the_results": {"notes": ["Part of Tl 6p lies far down, among the s bands, which pull its lower mark down to −14.3 eV, and can pull its centre too, which comes out at −4.79 eV, so neither is given as a value."]}, "run_times": {"this_property": ["Our DFT code, r²SCAN+rVV10 single point with density of states (20 atoms, 63 k-points, 336-point k-mesh for the density of states): 64 s on 16 vCPUs (Intel Xeon)."]}}